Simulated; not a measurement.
{"formula": "Sr3Pt2Si4", "space_group": "C2/m", "property": "relaxed structure and formation energy", "method": {"name": "r²SCAN", "program": "our DFT code", "known_error": "On alloys and other crystals with few anions or none in our tests, it missed measured formation enthalpies by 0.05 eV per atom and volumes by 1.5% on average. Its competing phases and elements may have used any of our builds. Put on one zero, their energies agreed within 0.13 meV per atom in nine of ten, but about one magnetic run in fifty ended in another state."}, "notes": ["A learned potential took the relaxation's first steps, and DFT finished it. No distortion of lower symmetry was looked for, except any that an order of spins or orbitals brings, so the crystal may be unstable against one.", "The values with spin–orbit coupling rest on a further run, with no atom moved. All the others leave it out. In our tests on six compounds, our DFT code and VASP differed by 0.01 eV per atom on average in the coupling's effect on the formation energy.", "The hull is built from a list of measured and predicted phases of these elements, in the same method. Most of those were relaxed by a learned potential and then loosely by DFT, which in a few left the potential's cell as it was.", "In our tests the cohesive energies of 22 transition metals missed by 0.4 eV per atom on average, and a compound carries its elements' errors in proportion.", "The states at the Fermi level are averaged over about 0.1 eV.", "A label such as Sr1 counts that element's sites, in the structure's order.", "The formation energy is relative to fcc Sr (ferromagnetic in r²SCAN, unlike the real metal; the moments lower that metal by about 8 meV per Sr atom), fcc Pt and diamond Si.", "Our list of phases has no other structure of this formula, so none was compared."], "structure": {"cell": {"a": 12.043, "b": 3.981, "c": 8.76, "beta": 94.9}, "sites": [["Sr", "2a", 0, 0, 0], ["Sr", "4i", 0.3317, 0, 0.3352], ["Pt", "4i", 0.3902, 0, 0.7225], ["Si", "4i", 0.0526, 0, 0.3892], ["Si", "4i", 0.2803, 0, 0.9383]], "relaxed_in": "r²SCAN", "before_relaxation": {"source": "a calculated one from the Alexandria database", "space_group": "C2/m", "cell": {"a": 12.059, "b": 4.002, "c": 8.791, "beta": 95.26}, "sites": [["Sr", "2a", 0, 0, 0], ["Sr", "4i", 0.3314, 0, 0.3349], ["Pt", "4i", 0.3905, 0, 0.7225], ["Si", "4i", 0.0518, 0, 0.3894], ["Si", "4i", 0.2797, 0, 0.9383]]}}, "values": {"formation_energy_eV_per_atom": -0.886, "energy_above_hull_meV_per_atom": 23, "cohesive_energy_eV_per_atom": 4.82, "band_gap_eV": 0.0, "states_at_fermi_level_per_eV_per_atom": 0.26, "unenhanced_sommerfeld_coefficient_mJ_per_K2_per_mol_of_atoms": 0.6, "density_g_per_cm3": 6.07, "volume_Å3_per_atom": 23.25, "magnetic_order": "none", "formation_energy_with_spin_orbit_eV_per_atom": -0.876, "band_gap_with_spin_orbit_eV": 0.0, "states_at_fermi_level_with_spin_orbit_per_eV_per_atom": 0.26, "dimensions_of_bonding": 3, "is_polar": false, "nearest_neighbours_Å": {"Pt–Si": 2.35, "Sr–Si": 3.31}, "neighbours": {"Sr1": "8 Si (4 at 3.32, 2 at 3.41 and 2 at 3.46 Å), 4 Pt at 3.33 Å and 2 Sr at 3.98 Å", "Sr2": "8 Si at 3.31 to 3.48 Å, 4 Pt (2 at 3.34, 1 at 3.41 and 1 at 3.43 Å) and 6 Sr (2 at 3.98, 2 at 4.14 and 2 at 4.21 Å)", "Pt": "3 Si (2 at 2.35 and 1 at 2.40 Å) and 6 Sr at 3.33 to 3.43 Å", "Si1": "2 Pt at 2.35 Å, 1 Si at 2.41 Å and 6 Sr at 3.32 to 3.43 Å", "Si2": "1 Pt at 2.40 Å, 2 Si at 2.41 Å and 6 Sr at 3.31 to 3.48 Å"}, "shortest_distances_of_other_pairs_Å": {"Pt–Pt": 3.98}, "lowest_mixture_of_other_formulas": [{"formula": "Sr2PtSi3", "space_group": "Fmmm", "share_of_atoms": 0.667, "formation_energy_eV_per_atom": -0.816, "structure_is_from": "Alexandria"}, {"formula": "SrPtSi", "space_group": "P2_13", "share_of_atoms": 0.333, "formation_energy_eV_per_atom": -1.095, "structure_is_from": "the Materials Project"}], "energy_above_that_mixture_meV_per_atom": 23}, "notes_on_the_results": {"notes": ["The relaxed crystal is itself among the listed phases, one from Alexandria.", "No moments survive from a start with parallel spins.", "Its electrons could fill whole bands, but these overlap the next by at least 1.75 eV."]}, "run_times": {"relaxation_and_ground_state": ["The learned potential PET-MAD, first guess at the structure, which DFT may not use (9 atoms): 17 s on 4 vCPUs (AMD EPYC).", "Our DFT code, r²SCAN single point, 2 runs (9 atoms): 12 s (162 k-points, light settings) and 13 s (48 k-points, spin-polarised) on 4 vCPUs (AMD EPYC).", "Our DFT code, r²SCAN single point, 2 runs (9 atoms): 8 s (162 k-points, spin-polarised, light settings) and 12 s (432 k-points) on 16 vCPUs (AMD EPYC).", "Our DFT code, r²SCAN relaxation, 2 runs (9 atoms, 5 steps): 10 s (200 k-points) and 16 s (432 k-points) on 16 vCPUs (AMD EPYC).", "Our DFT code, r²SCAN single point with band energies (9 atoms, 240 k-points, bands at 315 k-points): 14 s on 16 vCPUs (AMD EPYC).", "Our DFT code, r²SCAN single point with density of states (9 atoms, 96 k-points, 768-point k-mesh for the density of states): 12 s on 16 vCPUs (AMD EPYC).", "Our DFT code, r²SCAN+SOC single point with density of states (9 atoms, 96 k-points, 768-point k-mesh for the density of states): 29 s on 16 vCPUs (AMD EPYC).", "Together these used 30 vCPU-minutes."]}}